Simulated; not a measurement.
{"formula": "TiMn2P12", "space_group": "C2/c", "property": "effective masses", "method": {"name": "HSE06 without spin–orbit coupling or phonons, as the bare bands' conductivity masses, averaged over each edge's carriers at 300 K", "program": "dft", "known_error": "We have no test on magnets or on bands so narrow or on so narrow a gap, and in our tests on 15 crystals without moments and with gaps over 1 eV, HSE06's electron masses were typically 10% from the measured ones, while holes' are less sure."}, "notes": ["HSE06 can hold up moments and open a false gap in a compound that is really a metal, as many with one d electron or a mixed valence are.", "The remaining notes are on the crystal's structure and ground state.", "r²SCAN can give a metal moments that are too large, or that the real one lacks, and can choose the wrong order."], "caution": "Some of these results are doubtful; see the notes after them.", "structure": {"cell": {"a": 16.037, "b": 5.792, "c": 10.645, "beta": 115.22}, "sites": [["Ti", "4e", 0, 0.1972, 0.25], ["Mn", "8f", 0.1829, 0.3103, 0.0462], ["P", "8f", 0.0326, 0.4495, 0.9281], ["P", "8f", 0.0627, 0.148, 0.667], ["P", "8f", 0.1173, 0.0509, 0.508], ["P", "8f", 0.1572, 0.3254, 0.2438], ["P", "8f", 0.1782, 0.3266, 0.8364], ["P", "8f", 0.2261, 0.3202, 0.5744]], "relaxed_in": "r²SCAN", "starting_structure": "a calculated one from the Materials Project"}, "values": {"electron_mass_mₑ": null, "hole_mass_mₑ": 3.6, "hole_mass_in_the_lightest_direction_mₑ": 2.9, "hole_mass_in_the_heaviest_direction_mₑ": 6.6, "hole_density_of_states_mass_mₑ": 2.5, "effective_density_of_valence_states_at_300_K_per_cm3": 1e+20}, "ground_state": {"method": "r²SCAN", "program": "dft", "energy_above_hull_meV_per_atom": 5, "magnetic_order": "ferromagnetic"}, "notes_on_the_results": {"notes": ["Electrons at 300 K, from the DFT code's levels in HSE06, without spin–orbit coupling, which isn't set up here for magnets. The sums are on a k-mesh of 2,880 points, calculated only where there are carriers. HSE06's levels were found at 2,373 distinct points, and give a gap of 0.54 eV.", "Over all their valleys, the conductivity mass is 0.38 mₑ at 10° from c, 3.47 at 10° from the normal to the bc plane and 3.65 along b, with a harmonic mean of 0.93. The density-of-states mass is 1.51 mₑ, and so the complexity factor is 2.1, which is that mass over the conductivity mass's harmonic mean in all three directions, both unrounded, to the power 3/2. Among the calculated states within 0.1 eV of the edge, the next band of its spin lies at least 0.29 eV higher at the same wavevector. At the centre of the edge's valley, the two are 0.44 eV apart.", "HSE06 can misplace one valley, or one part of a long or heavy one, against another by 0.1 eV. The assured values, the least that such an error leaves, are 1.27 mₑ for the density-of-states mass and 2.0 for the complexity factor, with no valley beyond 0.2 eV moved towards the edge. They also allow for a tilt of the band by up to 0.1 eV between the edge and states far from it. Within such an error, in any valley, the conductivity mass is about 0.80 to 0.93 mₑ as the harmonic mean, 0.33 to 0.38 in the lightest direction and 2.95 to 3.65 in the heaviest.", "The magnetic cell is twice as large as the crystal's primitive cell. That folds the bands, so the next band can be the same one, brought from another wavevector.", "The electrons' edge is of the majority spin. The density-of-states mass is that of one band with both spins which would hold as many carriers. In these bands the largest site moment is 0.84 μB, against r²SCAN's 0.63 μB. The masses are averaged over any magnetic domains, with the moments held in their order, which a real crystal may have lost at 300 K.", "The least direct gap is only 0.54 eV. Light masses often go nearly as that gap, and then share HSE06's error in it. Their mean at 300 K can be well above the mass at the edge itself.", "The electrons' figures aren't settled, and so give no value, since between the two densest k-meshes that were run, the masses differ by up to 31%, and the complexity factors by up to 5%.", "Holes at 300 K, from the DFT code's levels in HSE06, without spin–orbit coupling, which isn't set up here for magnets. The sums are on a k-mesh of 1,200 points, calculated only where there are carriers. HSE06's levels were found at 1,194 distinct points, and give a gap of 0.54 eV.", "Over all their valleys, the conductivity mass is 2.86 mₑ along b, 3.04 at 16° from a and 6.57 at 16° from the normal to the ab plane, with a harmonic mean of 3.61. The density-of-states mass is 2.51 mₑ, and so the complexity factor is 0.6, which is that mass over the conductivity mass's harmonic mean in all three directions, both unrounded, to the power 3/2. Among the calculated states within 0.1 eV of the edge, the next band of its spin lies at least 0.05 eV lower at the same wavevector. At the centre of the edge's valley, the two are 0.11 eV apart.", "HSE06 can misplace one valley, or one part of a long or heavy one, against another by 0.1 eV. The assured values, the least that such an error leaves, are 2.23 mₑ for the density-of-states mass and 0.6 for the complexity factor, with no valley beyond 0.2 eV moved towards the edge. They also allow for a tilt of the band by up to 0.1 eV between the edge and states far from it. Within such an error, in any valley, the conductivity mass is about 2.82 to 3.61 mₑ as the harmonic mean, 2.36 to 2.86 in the lightest direction and 4.49 to 6.57 in the heaviest.", "The holes' edge is of the minority spin. The density-of-states mass is that of one band with both spins which would hold as many carriers. In these bands the largest site moment is 0.84 μB, against r²SCAN's 0.63 μB. The masses are averaged over any magnetic domains, with the moments held in their order, which a real crystal may have lost at 300 K. Among opposed moments, carriers in the magnetic shell's own bands disturb the spins as they move, which these bands leave out. That can make them several times heavier, above all with spin ½.", "HSE06's run for the gap ends with other moments than the ground state's: the net moment per formula unit goes from 0.48 to 0.00 μB and some moments are opposed to the others.", "Real carriers in bands so narrow often hop as small polarons, which are left out.", "The remaining notes are on the crystal's structure and ground state.", "In its magnetic order, a distortion shifts atoms by up to 0.03 Å, which is averaged out in the structure that is given.", "The ground state's bands, in r²SCAN, touch or overlap only slightly, and that functional can close a real gap."]}, "run_times": {"this_property": ["HSE06 single point with band energies, 460 runs (60 atoms, 8 k-points, spin-polarised): from 6.7 min (bands at 8 k-points) to 26 min (bands at 7 k-points) on 32 vCPUs, summing to 73 h.", "HSE06 single point (60 atoms, 8 k-points, spin-polarised): 59 min on 32 vCPUs (AMD EPYC).", "Together these used 2377 vCPU-hours."]}}